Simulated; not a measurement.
{"formula": "Li4Al3Ge3O12I", "space_group": "P-43n", "property": "large polarons", "method": {"name": "r²SCAN, by Fröhlich's model and Feynman's solution of it, from the band masses, the Born charges and the vibrations at Γ", "program": "dft", "known_error": "In our tests on six simple semiconductors and halides, the electrons' coupling lay within 20% of the value that follows from measurements in five (listed by Devreese, arXiv:cond-mat/0004497) and was half of it in CuCl (whose measured phonon we took from memory), and holes, edges of d or f bands and compounds of Pb, Bi or Po weren't tested."}, "notes": ["Spin–orbit coupling is left out. Where an edge is made of the levels of I, other than s levels, it can change that carrier's mass severalfold, and the other values change with the mass.", "Masses are in electron masses, at the polar phonons' energy from each band edge, and α is the Fröhlich coupling. The model leaves out short-range forces, which can trap a carrier whatever its α.", "The remaining notes are on the crystal's structure and ground state.", "The gap in r²SCAN is typically 20 to 30% too narrow, by our tests.", "With spin–orbit coupling a gap in r²SCAN is usually too narrow, so it needn't be nearer the real one than the gap without."], "caution": "The crystal's structure or ground state is in some doubt; see the notes after the results.", "structure": {"cell": {"a": 8.725}, "sites": [["Li", "8e", 0.1897, 0.1897, 0.1897], ["Al", "6c", 0.25, 0.5, 0], ["Ge", "6d", 0.25, 0, 0.5], ["O", "24i", 0.0926, 0.3602, 0.6404], ["I", "2a", 0, 0, 0]], "relaxed_in": "r²SCAN", "starting_structure": "a calculated one from the Materials Project"}, "values": {"electron_frohlich_coupling": 1.97, "electron_polaron_binding_meV": 134, "electron_polaron_mass_m_e": 0.7, "hole_frohlich_coupling": null, "hole_polaron_binding_meV": null, "hole_polaron_mass_m_e": null, "mean_longitudinal_polar_phonon_meV": 66}, "ground_state": {"method": "r²SCAN", "program": "dft", "energy_above_hull_meV_per_atom": 0, "magnetic_order": "none"}, "notes_on_the_results": {"notes": ["ε∞ is 2.66 and ε₀ is 5.39, and 1/ε∞ − 1/ε₀, as a mean over directions, is 0.190. The longitudinal polar modes that screen most lie between 36 and 112 meV. One mean stands for them only roughly.", "Electrons, at Γ: the conductivity mass is 0.48, and α uses ⟨√m⟩² = 0.47. Summed over the polar modes, α is 1.97, and with a mean phonon of 66 meV the length √(ħ/2mω) is 11.1 Å. The polaron is bound by 134 meV, and its mass is 0.70.", "Holes, at M: the conductivity mass is 42, and α uses ⟨√m⟩² = 19, over 2 bands. Summed over the polar modes, α is 12.40, and with a mean phonon of 66 meV the length √(ħ/2mω) is 1.8 Å. The polaron is bound by 1270 meV, and its mass is 14000. The bands' mixing, which is left out, would make the polaron heavier. By direction and band, the masses run from about 6.2 to 54 or more, so one mass stands for them only roughly. The polaron's binding and mass are unsure, since so strongly coupled a carrier may well trap itself and hop, which a large polaron's model doesn't describe. The conductivity mass and the polaron's mass are unsure, since they depend on how the band is interpolated and averaged between the calculated directions. None of these numbers for the holes counts as a value, since in some directions their band turns back short of the energy at which its mass is fitted, so that the fitted masses jump from one direction to the next.", "Each band within 0.12 eV of an edge is calculated out to 0.4 Å⁻¹ from it, and interpolated smoothly between the calculated directions. The conductivity mass is from the carriers' mean squared speed in those bands, by Boltzmann's weights. Their kT is set to two fifths of the phonons' energy, so that a parabolic band's current would be carried at that energy.", "For the coupling and the range of masses, a band is taken as a parabola in each direction, which understates α and the polaron's mass where it flattens further out. Where it doesn't reach the phonons' energy, the parabola is fitted where it comes nearest to that, and is rough. In the coupling, a split-off band counts by its Boltzmann factor at 300 K, or is left out if it's over 0.04 eV away and flat in some direction. A polaron's mass is the conductivity mass times the factor that Feynman's whole solution gives for the ellipsoid that best fits its band.", "The remaining notes are on the crystal's structure and ground state.", "The competing phase LiI in space group P6_3mc has its ions in tetrahedra, and isn't the usual form, which is rock salt.", "The ground state's band edges weren't searched for again with spin–orbit coupling, so its gap with that may be too wide."]}, "run_times": {"this_property": ["r²SCAN DFPT Γ-point phonons, permittivity and Born charges with their ground state (46 atoms, 3×3×3 k-mesh, further k-points of its own for the field's response): 2.1 min on 16 vCPUs (Intel Xeon).", "r²SCAN single point with band energies, 2 runs (46 atoms, 3×3×3 k-mesh, bands at 49 k-points): 55 to 61 s each on 16 vCPUs (Intel Xeon).", "Together these used 64 vCPU-minutes."]}}